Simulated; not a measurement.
{"formula": "Zn2Mn(PO4)2", "space_group": "P2_1/c", "property": "relaxed structure and formation energy", "method": {"name": "r²SCAN+U (U = 1.7 eV on Mn)", "program": "dft", "known_error": "On oxides and halides with a U in our tests, it missed measured formation enthalpies by 0.03 eV per atom and volumes by 1% on average. Its competing phases and elements may have used any of our builds. Put on one zero, their energies agreed within 0.13 meV per atom in nine of ten, but about one magnetic run in fifty ended in another state."}, "notes": ["A learned potential took the relaxation's first steps, and DFT finished it. No distortion of lower symmetry was looked for, except any that an order of spins or orbitals brings, so the crystal may be unstable against one.", "The hull is built from a list of measured and predicted phases of these elements, in the same method. Most of those were relaxed by a learned potential and then loosely by DFT, which in a few left the potential's cell as it was.", "The energies of the metals with a U, and of O₂, F₂ and Cl₂, each have a shift that is fitted to measured formation enthalpies.", "A label such as O1 counts that element's sites, in the structure's order.", "The formation energy is relative to hcp Zn, Mn's fitted energy, black P (measured enthalpies usually start from red P or else from white P, which lies higher) and O₂'s fitted energy.", "Our list of phases has no other structure of this formula, so none was compared.", "In our tests on oxides of divalent Mn or Ni, the gap in r²SCAN with a U was mostly too narrow, by up to 1.8 eV.", "r²SCAN+U can choose the wrong magnetic order, or give one to a crystal that really has none."], "structure": {"cell": {"a": 5.058, "b": 8.61, "c": 8.758, "beta": 120.45}, "sites": [["Zn", "4e", 0.0442, 0.134, 0.6208], ["Mn", "2a", 0, 0, 0], ["P", "4e", 0.3342, 0.6949, 0.3011], ["O", "4e", 0.1759, 0.6433, 0.7461], ["O", "4e", 0.1804, 0.5835, 0.1396], ["O", "4e", 0.2886, 0.6365, 0.45], ["O", "4e", 0.3231, 0.2038, 0.1392]], "relaxed_in": "r²SCAN+U (U = 1.7 eV on Mn)", "before_relaxation": {"source": "a guess, made by putting other elements into another crystal's structure, and relaxing or resizing it with learned potentials", "space_group": "P2_1/c", "cell": {"a": 5.053, "b": 8.607, "c": 8.861, "beta": 119.89}, "sites": [["Zn", "4e", 0.0493, 0.1356, 0.6203], ["Mn", "2a", 0, 0, 0], ["P", "4e", 0.323, 0.6949, 0.2953], ["O", "4e", 0.1598, 0.6452, 0.7384], ["O", "4e", 0.1796, 0.583, 0.1373], ["O", "4e", 0.2692, 0.6373, 0.4403], ["O", "4e", 0.3348, 0.2047, 0.1411]]}}, "values": {"formation_energy_eV_per_atom": -2.301, "energy_above_hull_meV_per_atom": 0, "band_gap_eV": 3.28, "gap_is_direct": false, "least_direct_gap_eV": 3.32, "density_g_per_cm3": 3.79, "volume_Å3_per_atom": 12.65, "magnetic_order": "antiferromagnetic", "kind_of_order_is_decided_in_this_method": true, "net_moment_μB_per_formula_unit": 0.0, "dimensions_of_bonding": 3, "is_polar": false, "nearest_neighbours_Å": {"P–O": 1.52, "Zn–O": 1.93, "Mn–O": 2.09}, "neighbours": {"Zn": "5 O (4 at 1.93 to 2.01 and 1 at 2.46 Å)", "Mn": "6 O (2 at 2.09, 2 at 2.24 and 2 at 2.28 Å) [MnO₆ octahedron, angles 81 to 99°]", "P": "4 O at 1.52 to 1.56 Å", "O1 and O4": "1 P at 1.54 to 1.56 Å, 1 Zn at 1.93 to 1.98 Å (P–O–Zn 102 to 135°) and 1 Mn at 2.24 to 2.28 Å", "O2": "1 P at 1.55 Å and 2 Zn at 1.97 and 2.01 Å", "O3": "1 P at 1.52 Å, 1 Mn at 2.09 Å (P–O–Mn 142°) and 1 Zn at 2.46 Å"}, "shortest_distances_of_other_pairs_Å": {"Zn–Zn": 3.01, "Zn–Mn": 3.3}, "lowest_mixture_of_other_formulas": [{"formula": "Zn9Mn3(PO4)8", "space_group": "P-1", "share_of_atoms": 0.889, "formation_energy_eV_per_atom": -2.281, "structure_is_from": "the Materials Project"}, {"formula": "Mn3(PO4)2", "space_group": "P2_1/c", "share_of_atoms": 0.111, "formation_energy_eV_per_atom": -2.431, "structure_is_from": "the Materials Project"}], "energy_above_that_mixture_meV_per_atom": -4}, "notes_on_the_results": {"notes": ["Through its 5 O, Zn shares edges with 1 Zn, 1 Mn and 1 P, and corners with 1 Mn and 3 P. Through its 6 O, Mn shares edges with 2 Zn, and corners with 2 Zn and 6 P. Through its 4 O, P shares an edge with 1 Zn, and corners with 3 Zn and 3 Mn.", "The relaxed crystal is itself among the listed phases, one built by analogy with a form of Mg₂MnP₂O₈.", "Occupations of the d shells' natural orbitals, out of 1 for each spin, with U = 1.7 eV on Mn: Mn, majority 1.00 × 3, 0.99 × 2 and minority 0.09, 0.06, 0.02 × 3.", "The band gap is indirect, from the zone-boundary point k = (0, 0, 0.5) to Γ. The least direct gap lies at Γ. Here k is in the reciprocal axes of the conventional cell."]}, "run_times": {"relaxation_and_ground_state": ["The learned potential PET-OMat, first guess at the structure, which DFT may not use (26 atoms): 13 s on 4 vCPUs (AMD EPYC).", "r²SCAN+U single point, 10 runs (spin-polarised): from 9 s (26 atoms, 36 k-points) to 34 s (26 atoms, 120 k-points) on 16 vCPUs (AMD EPYC), summing to 2.6 min.", "r²SCAN+U relaxation (26 atoms, 36 k-points, spin-polarised, 7 steps): 26 s on 16 vCPUs (AMD EPYC).", "r²SCAN+U single point with band energies, 2 runs (26 atoms, 120 k-points, spin-polarised): 44 s (bands at 59 k-points) and 51 s (bands at 130 k-points) on 16 vCPUs (AMD EPYC).", "Together these used 75 vCPU-minutes."]}}